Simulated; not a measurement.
{"formula": "K2Cu2TiS4", "space_group": "P4_2/mcm", "property": "band gap", "method": {"name": "HSE06, without phonons or spin–orbit coupling, but for the values that name the coupling", "program": "dft", "known_error": "In our tests on nine compounds of Cu with an early transition metal, HSE06 was usually too wide, by 0.3 eV on average, and in two such oxides of Ag it was within 0.25."}, "values": {"band_gap_eV": 2.62, "gap_type": "indirect", "valence_top_at": "M", "conduction_bottom_at": "Γ", "least_direct_gap_eV": 2.84, "least_direct_gap_at": "X", "band_gap_with_spin_orbit_eV": 2.62}, "measured": ["Measured: band gap 2.04 eV (optical absorption)."], "structure": {"cell": {"a": 5.532, "c": 12.866}, "sites": [["K", "4i", 0.2589, 0.2589, 0], ["Cu", "4e", 0, 0.5, 0.25], ["Ti", "2b", 0, 0, 0.25], ["S", "8o", 0.2398, 0.2398, 0.3498]], "relaxed_in": "r²SCAN", "starting_structure": "a calculated one from the Materials Project"}, "ground_state": {"method": "r²SCAN", "program": "dft", "energy_above_hull_meV_per_atom": 0, "band_gap_eV": 1.83, "magnetic_order": "none"}, "notes_on_the_results": {"notes": ["Spin–orbit coupling doesn't change the gap in r²SCAN on this structure, and so is taken not to change HSE06's."]}, "run_times": {"this_property": ["HSE06 single point with band energies (18 atoms, 32 k-points, bands at 1 k-point): 15 s on 16 vCPUs (AMD EPYC).", "r²SCAN+SOC single point with band energies (18 atoms, 32 k-points, with a search for the band edges over many further k-points): 10 s on 16 vCPUs (AMD EPYC).", "Together these used 6.7 vCPU-minutes.", "Of these, the runs added for a study of the band edges with spin–orbit coupling (methods run: r²SCAN+SOC) used 2.7 vCPU-minutes.", "A calculation may also rest on runs that weren't added for it."]}}